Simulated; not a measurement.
{"formula": "BaIr2B2", "space_group": "I4/mmm", "property": "phonon-limited electrical resistivity", "method": {"name": "Harmonic phonons and their coupling to the electrons by linear response in r²SCAN, without spin–orbit coupling, and then the Boltzmann equation, whose result our own script scales to the converged plasma energy", "program": "dft", "known_error": "In our tests it gave 0.35 to 1.6 times the measured resistivities of 37 compounds, and typically 0.85 times."}, "notes": ["The mesh of phonons stands for a supercell 11 Å wide. The electrons' smearing of 0.4 eV, with which the phonons were calculated, can hide a weak charge-density wave. For the sums over the Fermi surface, the phonons and their coupling were interpolated onto a much denser mesh.", "The resistivity that is given without an axis is the inverse of the conductivity's mean over directions, the mean free path is a mean too, and the plasma energy a root mean square.", "Spin–orbit coupling is left out, which may matter with Ir.", "In our tests on 20 superconductors, λ in r²SCAN was typically 1.5 times the value inferred from experiment."], "values": {"resistivity_300K_microohm_cm": 28, "resistivity_by_axis_300K_microohm_cm": {"a": 24, "c": 44}, "resistivity_rise_300K_percent_per_K": 0.42, "resistivity_77K_microohm_cm": 3.3, "resistivity_of_8nm_wire_along_best_of_three_axes_300K_microohm_cm": 43, "current_weighted_mean_free_path_300K_nm": 11, "drude_lifetime_300K_fs": 17, "electronic_thermal_conductivity_by_wiedemann_franz_300K_W_per_m_K": 26, "plasma_energy_eV": 3.2, "plasma_energy_by_axis_eV": {"a": 3.5, "c": 2.6}, "root_mean_square_fermi_speed_1e6_m_per_s": 0.57, "states_of_both_spins_at_fermi_level_per_eV_per_atom": 0.22, "electron_phonon_coupling_lambda": 0.3, "transport_electron_phonon_coupling": 0.3, "phonon_energy_below_which_half_of_the_transport_coupling_lies_meV": 23, "phonon_energy_below_which_half_of_the_resistivity_at_77K_lies_meV": 12}, "structure": {"cell": {"a": 3.936, "c": 11.466}, "sites": [["Ba", "2a", 0, 0, 0], ["Ir", "4d", 0, 0.5, 0.25], ["B", "4e", 0, 0, 0.3174]], "relaxed_in": "r²SCAN", "starting_structure": "a calculated one from the Materials Project"}, "ground_state": {"method": "r²SCAN", "program": "dft", "energy_above_hull_meV_per_atom": 0, "magnetic_order": "none"}, "notes_on_the_results": {"notes": ["In μΩ cm, the resistivity is 1207 times the transport coupling, λ_tr, over the square of the plasma energy in eV, times 0.86 for how fully 300 K excites the phonons, and times 0.93 for the rest: the current favours the states that scatter least, and the bands change within kT of the Fermi level. The rise with temperature and the value at 77 K are by Ziman's formula, which at 77 K lay 10 to 80% above the full Boltzmann equation in our tests.", "The wire is a square one along a, the best of three directions at right angles, whose walls scatter every electron diffusely. Wires in other directions may differ: in our two tests on cubic metals, they gave up to 7% more in NiAl, and about twice as much in ReO₃.", "The mean free path isn't scaled to the converged plasma energy, and its convergence with the mesh for the Fermi surface wasn't checked. With an eighth of the points on the mesh for the Fermi surface, the resistivity comes out within 1%, and changes by up to 2% along single directions, and the wire's differs by 16%. The full mesh's density of states is within 3% of the converged one. The phonons' own mesh wasn't refined. At q = (0.5, 0, 0.5) in the reciprocal axes of the cell that is given, where a distortion would double the primitive cell, the phonons are merely interpolated, so an instability there could be missed."]}, "run_times": {"this_property": ["r²SCAN single point, 2 runs (5 atoms): 5 s (100 k-points) and 10 s (972 k-points) on 4 vCPUs (AMD EPYC).", "r²SCAN relaxation (5 atoms, 400 k-points, 3 steps): 8 s on 4 vCPUs (AMD EPYC).", "r²SCAN DFPT electron–phonon coupling with its ground state, Boltzmann resistivity and Eliashberg equations (5 atoms, 432 k-points, 16-point q-mesh, 8,192-point fine k- and q-mesh): 40 min on 16 vCPUs (AMD EPYC).", "Together these used 11 vCPU-hours."]}}